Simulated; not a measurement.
{"formula": "Y3RhIr2Zn3", "space_group": "P-62m", "property": "Mössbauer parameters", "of": {"nucleus": "193Ir"}, "method": {"name": "r²SCAN", "program": "dft", "known_error": "These runs use's own PAW data, which differ from the ground state's."}, "notes": ["Spin–orbit coupling is left out, which can move the gradients at and beside Ir. In our tests it moved some heavy elements' by next to nothing, and Bi's in Bi₂Se₃ by over half."], "values": {"sites": {"Ir": {"isomer_shift_mm_per_s": 2.12, "quadrupole_splitting_mm_per_s": 3.25, "Vzz_1e21_V_per_m2": 21.1, "asymmetry": 0, "Vzz_axis": "along c"}}}, "structure": {"cell": {"a": 7.076, "c": 3.905}, "sites": [["Y", "3f", 0.4075, 0, 0], ["Rh", "1a", 0, 0, 0], ["Ir", "2d", "1/3", "2/3", 0.5], ["Zn", "3g", 0.7548, 0, 0.5]], "relaxed_in": "r²SCAN", "starting_structure": "a calculated one from the Open Quantum Materials Database"}, "ground_state": {"method": "r²SCAN", "program": "dft", "energy_above_hull_meV_per_atom": 7, "magnetic_order": "none"}, "notes_on_the_results": {"notes": ["The parameters are for atoms at rest. Velocities are for the γ ray of 73 keV. The splitting has the sign of eQVzz, for the ground level's tabulated quadrupole moment Q of +751 mb (Stone, IAEA, INDC(NDS)-0833, 2021).", "By Löwdin's projections in the DFT code, Ir's d orbitals hold 8.36 electrons, and dxy + dx²−y² − (dxz + dyz)/2 − dz² is +0.02, with z along the axis of Vzz. These counts move charge from anions to cations, so they compare only between sites with like neighbours, and to about 0.03 electron. A positive imbalance makes Vzz more positive, but uneven p orbitals, which aren't counted, often outweigh it.", "The isomer shift is against Ir metal, from the density at the nucleus by a straight line that is fitted to the measured shifts of 7 sites. So few sites make the known error itself unsure, and five of them are complex ions, which we calculated in salts of our own choice."]}, "run_times": {"this_property": ["r²SCAN single point with electric field gradients (9 atoms, 3,024 k-points): 2.1 min on 4 vCPUs (Intel Xeon).", "r²SCAN single point with electric field gradients on a coarser k-mesh as a check (9 atoms, 1,296 k-points): 24 s on 4 vCPUs (Intel Xeon).", "r²SCAN single point (9 atoms, 637 k-points): 37 s on 4 vCPUs (Intel Xeon).", "Together these used 12 vCPU-minutes."]}}